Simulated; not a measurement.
{"formula": "BaPt5Si3", "space_group": "Cmcm", "property": "orbital make-up of the electronic states", "method": {"name": "r²SCAN, with Löwdin's projections of the states", "program": "our DFT code", "known_error": "In our tests on 61 crystals, our DFT code and VASP agreed within 0.05 eV on a centre and 1 point on a share nine times in ten, but another choice of orbitals often changes a share by 10 to 60% of itself, and typically moves a centre by 0.1 eV, or by 0.3 for an early metal's d and 0.7 for a metal's p."}, "notes": ["Our DFT code projects the states on free atoms' orbitals, made orthogonal by Löwdin's method, and our own script averages over energy, so counts and shares are approximate.", "A shell's centre is the mean energy of the middle 80% of its filled states, over all its element's atoms, and its marks are the means around their 10% and 90% points. Its count includes its share of the bonds, so a formally empty shell has one too.", "Energies are from the Fermi level, and states are counted down to −12 eV, or −17 for Ba 5p and Si 3p. A shell may have gaps between its marks, so its centre is a mean and needn't be a level. Weight in a distant band can pull a mark far out, and the centre too.", "Densities of states are of both spins, and are converged to about 5%, except beside narrow peaks and in dips. Those at the Fermi level are averaged over about 0.1 eV, so beside a steep edge they take in its tail.", "The rest of the states lies in shells that aren't named, such as most elements' outer s, or in no orbital, as between the atoms. Most metals' empty p shells aren't projected on, so their neighbours' counts and shares take in part of that weight.", "The empty d shell of Ba is projected on for the shares, and not for the counts.", "The d shell of Ba is wide enough to take in part of the neighbours' states, so its weight at the Fermi level can be too high.", "These states are calculated without spin–orbit coupling, which would split Ba 5p and Pt 5d."], "structure": {"cell": {"a": 3.982, "b": 12.618, "c": 12.768}, "sites": [["Ba", "4c", 0, 0.1574, 0.25], ["Pt", "4a", 0, 0, 0], ["Pt", "8f", 0, 0.2064, 0.5732], ["Pt", "8f", 0, 0.4467, 0.1438], ["Si", "4c", 0, 0.8859, 0.25], ["Si", "8f", 0, 0.3856, 0.5357]], "relaxed_in": "r²SCAN", "starting_structure": "a calculated one from the Alexandria database"}, "values": {"filled_shells": {"Ba 5p": {"electrons_per_atom": 6.0, "centre_eV": -13.23, "lower_mark_eV": -13.5, "upper_mark_eV": -11.7}, "Pt 5d": {"electrons_per_atom": 9.0, "centre_eV": -3.93, "lower_mark_eV": -6.5, "upper_mark_eV": -1.8}, "Si 3p": {"electrons_per_atom": 2.9, "centre_eV": -4.44, "lower_mark_eV": -7.9, "upper_mark_eV": -0.9}}, "states_at_the_fermi_level_per_eV_per_atom": 0.35, "mean_states_per_eV_per_atom_in_ranges_from_the_fermi_level": {"−1.5 to 0 eV": 0.44, "−0.3 to 0 eV": 0.34, "0 to 0.3 eV": 0.32, "0 to 1.5 eV": 0.31}, "shares_at_the_fermi_level_percent": {"Pt 5d": 44, "Si 3p": 30, "Ba 5d": 10, "the rest": 16}, "states_at_the_fermi_level_per_eV_per_atom_of_its_element": {"Ba 5d": 0.32, "Pt 5d": 0.27, "Si 3p": 0.31}}, "ground_state": {"method": "r²SCAN", "program": "our DFT code", "energy_above_hull_meV_per_atom": 13, "magnetic_order": "none"}, "notes_on_the_results": {"notes": ["Within 1.5 eV of the Fermi level the density of states, per eV and atom and averaged over about 0.1 eV, is highest (0.83) at −1.45 eV. Within 1.5 eV of the Fermi level it is lowest (0.25) at +0.45 eV."]}, "run_times": {"this_property": ["Our DFT code, r²SCAN single point with density of states, 2 runs (18 atoms, 243 k-points, 1,734-point k-mesh for the density of states): 76 to 94 s each on 16 vCPUs (AMD EPYC).", "Of these, the runs added for the analysis of the shells (methods run: r²SCAN) used 25 vCPU-minutes.", "Of these, the runs added for the analysis of the Fermi level (methods run: r²SCAN) used 20 vCPU-minutes.", "A calculation may also rest on runs that weren't added for it."]}}